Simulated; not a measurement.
{"formula": "Ni4Al3Si", "space_group": "P4/mmm", "property": "orbital make-up of the electronic states", "method": {"name": "r²SCAN, with Löwdin's projections of the states", "program": "our DFT code", "known_error": "In our tests on 61 crystals, our DFT code and VASP agreed within 0.05 eV on a centre and 1 point on a share nine times in ten, but another choice of orbitals often changes a share by 10 to 60% of itself, and typically moves a centre by 0.1 eV, or by 0.3 for an early metal's d and 0.7 for a metal's p."}, "notes": ["Our DFT code projects the states on free atoms' orbitals, made orthogonal by Löwdin's method, and our own script averages over energy, so counts and shares are approximate.", "A shell's centre is the mean energy of the middle 80% of its filled states, over all its element's atoms, and its marks are the means around their 10% and 90% points. Its count includes its share of the bonds, so a formally empty shell has one too.", "Energies are from the Fermi level, and states are counted down to −12 eV, or −17 for Al 3p and Si 3p. A shell may have gaps between its marks, so its centre is a mean and needn't be a level. Weight in a distant band can pull a mark far out, and the centre too.", "Densities of states are of both spins, and are converged to about 5%, except beside narrow peaks and in dips. Those at the Fermi level are averaged over about 0.1 eV, so beside a steep edge they take in its tail.", "The rest of the states lies in shells that aren't named, such as most elements' outer s, or in no orbital, as between the atoms. Most metals' empty p shells aren't projected on, so their neighbours' counts and shares take in part of that weight."], "values": {"filled_shells": {"Ni 3d": {"electrons_per_atom": 9.0, "centre_eV": -2.61, "lower_mark_eV": -4.5, "upper_mark_eV": -1.2}, "Al 3p": {"electrons_per_atom": 2.4, "centre_eV": -4.71, "lower_mark_eV": -8.9, "upper_mark_eV": -1.3}, "Si 3p": {"electrons_per_atom": 3.0, "centre_eV": -5.66, "lower_mark_eV": -9.7, "upper_mark_eV": -1.7}}, "states_at_the_fermi_level_per_eV_per_atom": 0.33, "mean_states_per_eV_per_atom_in_ranges_from_the_fermi_level": {"−1.5 to 0 eV": 0.51, "−0.3 to 0 eV": 0.4, "0 to 0.3 eV": 0.3, "0 to 1.5 eV": 0.23}, "shares_at_the_fermi_level_percent": {"Ni 3d": 54, "Al 3p": 25, "Si 3p": 7, "the rest": 14}, "states_at_the_fermi_level_per_eV_per_atom_of_its_element": {"Ni 3d": 0.36, "Al 3p": 0.22, "Si 3p": 0.19}}, "structure": {"cell": {"a": 2.839, "c": 11.413}, "sites": [["Ni", "2g", 0, 0, 0.1277], ["Ni", "2g", 0, 0, 0.3873], ["Al", "1c", 0.5, 0.5, 0], ["Al", "2h", 0.5, 0.5, 0.2525], ["Si", "1d", 0.5, 0.5, 0.5]], "relaxed_in": "r²SCAN", "starting_structure": "a calculated one from the Alexandria database"}, "ground_state": {"method": "r²SCAN", "program": "our DFT code", "energy_above_hull_meV_per_atom": 25, "magnetic_order": "none"}, "notes_on_the_results": {"notes": ["Within 1.5 eV of the Fermi level the density of states, per eV and atom and averaged over about 0.1 eV, is highest (0.77) at −0.80 eV. It stays above half of that from −1.23 to −0.12 eV. Within 1.5 eV of the Fermi level it is lowest (0.17) at +1.35 eV.", "The remaining notes are on the crystal's structure and ground state.", "Another structure of this formula, one from our own calculations in space group R3, lies 25 meV per atom below the crystal."]}, "run_times": {"this_property": ["Our DFT code, r²SCAN single point with density of states (8 atoms, 432 k-points, 3,174-point k-mesh for the density of states): 23 s on 4 vCPUs (AMD EPYC)."]}}